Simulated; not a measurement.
{"formula": "Cs2O2", "space_group": "Immm", "property": "lattice thermal conductivity", "of": {"temperature_K": 600}, "method": {"name": "the phonons' Boltzmann equation by relaxation times, with three-phonon and isotope scattering, and wave-like tunnelling between branches, on forces from r²SCAN+rVV10", "program": "The DFT code and phono3py 4.13, with our own scripts for the force constants", "known_error": "In our tests near 300 K, some in PBEsol, crystals that were too anharmonic for this method or had imaginary modes came out at 0.3 to 4 times the measured value."}, "notes": ["Wavevectors q are in the reciprocal axes of the conventional cell.", "The remaining notes are on the crystal's structure and ground state.", "The gap in r²SCAN+rVV10 is typically 20 to 30% too narrow, by our tests."], "caution": "Some of these results are doubtful; see the notes after them.", "structure": {"cell": {"a": 4.258, "b": 6.384, "c": 7.483}, "sites": [["Cs", "4i", 0, 0, 0.2517], ["O", "4g", 0, 0.383, 0]], "relaxed_in": "r²SCAN+rVV10", "starting_structure": "a measured one from the Crystallography Open Database"}, "values": {"conductivity_W_per_m_K": null}, "ground_state": {"method": "r²SCAN+rVV10", "program": "dft", "energy_above_hull_meV_per_atom": 0, "magnetic_order": "none"}, "notes_on_the_results": {"notes": ["The conductivity isn't settled, since the fitted force constants give imaginary phonons, among them a long sound wave of 3i cm⁻¹ at q = (0, 2/11, 0) (in the Brillouin zone of Immm), moving the atoms mostly along c, with 90% of its kinetic energy on Cs and 10% on O, which may be the fit's error or a real instability.", "With the imaginary modes simply left out, phono3py gives 1.1 W/(m K) at 600 K, as a mean over directions, with principal values from 0.84 to 1.3. That is by relaxation times and tunnelling, and without four-phonon scattering. It may be far off, and counts as no value. In our test in DFT, five real crystals with modes of up to 110i cm⁻¹ came out at 0.3 to 1.9 times their measured conductivities.", "A separate calculation of its harmonic spectrum, by frozen waves, found no imaginary mode at its own wavevectors."]}, "run_times": {"this_property": ["Drawing of randomly displaced supercells: 1 s on 4 vCPUs (Intel Xeon).", "r²SCAN+rVV10 single point, 112 runs: from 6 s (16 atoms, 2×2×2 k-mesh) to 23 s (32 atoms, 6 k-points) on 4 vCPUs (AMD EPYC), summing to 23 min.", "r²SCAN+rVV10 single point, 20 runs (32 atoms): from 7 s (2×2×2 k-mesh) to 13 s (16 k-points) on 16 vCPUs (AMD EPYC), summing to 2.8 min.", "r²SCAN DFPT permittivity and Born charges with their ground state (4 atoms, 160 k-points, further k-points of its own for the field's response): 12 s on 4 vCPUs (AMD EPYC).", "phono3py, harmonic phonons, after a fit of force constants to given forces (4 atoms, 4,114 q-points): 8 s on 16 vCPUs (AMD EPYC).", "phono3py, phonon Boltzmann transport by relaxation times with three-phonon scattering, after a fit of force constants to given forces (4 atoms, 4,114 q-points): 4.5 min on 16 vCPUs (AMD EPYC).", "Together these used 3.6 vCPU-hours."]}}